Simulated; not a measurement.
{"formula": "KLi2SiF8", "space_group": "P-1", "property": "refractive index and optical absorption", "method": {"name": "r²SCAN by independent particles, moved to HSE06's gap, without excitons, local fields, phonons or spin–orbit coupling", "program": "dft", "known_error": "We have no test on magnets, and in our tests on 54 other crystals with direct gaps over 1.2 eV, it missed the refractive index measured below the gap by 3% on average."}, "notes": ["In a magnet one shift for all transitions is crude, and those within an ion's own shell, which colour many such crystals, are missing.", "The onsets share the error of HSE06's gap. We have no test on such magnets, and in our tests on 44 magnetic insulators of 3d metals HSE06 missed the measured gap by 0.7 eV on average.", "Coordinates of k are in the reciprocal axes of the conventional cell.", "The remaining notes are on the crystal's structure and ground state.", "Where the moments lie on non-metals, the gap in r²SCAN can be far narrower than a hybrid functional's.", "r²SCAN can choose the wrong magnetic order, or give one to a crystal that really has none."], "caution": "Some of these results are doubtful; see the notes after them.", "values": {"refractive_index_at_long_wavelengths": 1.39, "electronic_permittivity": 1.93, "refractive_index_at_589_nm": 1.4, "refractive_index_at_589_nm_by_polarisation": {"at 33° from a": 1.34, "at 47° from c": 1.35, "at 35° from b": 1.51}, "birefringence_at_long_wavelengths": 0.146, "birefringence_at_589_nm": 0.17, "abbe_number": 41, "onset_of_direct_absorption_at_1_per_μm_eV": 4.47, "onset_above_band_gap_eV": 0.17, "onset_of_direct_absorption_at_10_per_μm_eV": 5.38, "direct_absorption_at_589_nm_per_μm": 0, "efficiency_of_an_ideal_solar_cell_0.5_μm_thick_by_direct_absorption_percent": 0.0}, "structure": {"cell": {"a": 4.47, "b": 4.483, "c": 7.368, "alpha": 94.69, "beta": 92.26, "gamma": 89.85}, "sites": [["K", "1a", 0, 0, 0], ["Li", "2i", 0.4963, 0.5194, 0.6799], ["Si", "1b", 0, 0, 0.5], ["F", "2i", 0.1756, 0.1769, 0.3412], ["F", "2i", 0.1893, 0.205, 0.6713], ["F", "2i", 0.2752, 0.7353, 0.4974], ["F", "2i", 0.4855, 0.6704, 0.9282]], "relaxed_in": "r²SCAN", "starting_structure": "a calculated one from the Alexandria database"}, "ground_state": {"method": "r²SCAN", "program": "dft", "energy_above_hull_meV_per_atom": 57, "magnetic_order": "ferromagnetic", "kind_of_order_is_decided_in_this_method": false}, "notes_on_the_results": {"notes": ["Every transition is moved up by 1.93 eV, which makes the least direct gap 4.41 eV, as in HSE06. The band gap in HSE06 is 4.30 eV, and without phonons nothing is absorbed between the two.", "The transition across r²SCAN's least direct gap, at the zone-boundary point k = (0, 0.5, −0.5), is forbidden or nearly so: its Kane energy 2|p|²/m is under 0.01 eV. The first transition at that point whose mean Kane energy is 1 eV or more lies 1.26 eV higher.", "Some polarisation reaches 1 per μm at 4.44 eV, but from 8.78 to 10.60 eV none does, and only at 10.93 eV do they all. The first polarisation lies at 47° from b and the last at 20° from c, 67° apart. In between, the strongest absorption falls back to 0.00 per μm, at 7.98 eV.", "Up to 11 eV, the mean ε₂, smoothed by 0.1 eV, has peaks of 0.31 at 4.7 eV and 2.5 at 5.8 eV.", "A weaker band lies below the main absorption, and the onset at 1 per μm may be either's.", "The remaining notes are on the crystal's structure and ground state.", "Started from a learned potential's guess instead, DFT relaxes the crystal into another form, with space group C2/m and 12.54 Å³ per atom, which is 8 meV per atom lower, and which the energy above the hull doesn't count.", "The magnetic order is undecided, since the lowest states are too close to rank with confidence."]}, "run_times": {"this_property": ["HSE06 single point with band energies (12 atoms, 60 k-points, bands at 6 k-points, spin-polarised): 35 s on 16 vCPUs (Intel Xeon).", "r²SCAN single point with independent-particle optics (12 atoms, 280 k-points, 140-point k-mesh for the optics, 72 bands, k·p interpolation between the k-points, spin-polarised): 43 s on 16 vCPUs (Intel Xeon).", "r²SCAN single point with independent-particle optics (12 atoms, 280 k-points, 1 k-point for the optics, 18 empty bands, spin-polarised): 37 s on 16 vCPUs (Intel Xeon).", "Together these used 31 vCPU-minutes."]}}